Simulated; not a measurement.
{"step": "CH3CHC* → CH2CHC* + H*", "face": "Rh(211)", "about": "Part of a network of reactions for the thermal atomic layer deposition of Rh on itself. The slab was cut from the crystal at rev-vdW-DF2's lattice (a = 3.811 Å), and is 8.4 Å thick, with its lowest 50% of atoms held. It has (111) terraces three atoms wide, between (100) steps. In rev-vdW-DF2's tests of this slab with Cl, CO and an adatom, a finer k-mesh than the energies' moved an energy of adsorption by up to 0.02 eV (1.3%), a wider cell (where the site was the same) by 0.006 eV (0.4%), and more held layers by 0.03 eV (1.7%), where the percentages are of those energies' mean size. The clean slab has no moment in rev-vdW-DF2, but r²SCAN+rVV10 has a magnetic state that is 2 meV an atom lower, which isn't used.", "method": "Plane-wave PAW DFT in our DFT code. rev-vdW-DF2 made the structures and vibrations, from starts that learned potentials proposed, and r²SCAN+rVV10, optB88-vdW and RPBE are single points on those structures. optB88-vdW is close kin to rev-vdW-DF2, so their agreement shows little, and RPBE has no dispersion, so it binds large fragments too weakly. A star marks what is adsorbed. Each fragment is alone in its cell on a clean face, where a film that grows is crowded and rough. Energies are electronic, with no zero-point energy unless they say so. The slab is Rh72, with its lowest 36 atoms held, in a cell of 1.07 nm² by 25 Å, with a dipole correction. Its k-mesh is 2×2 shifted for structures and 3×3 for energies, which are extrapolated from a Gaussian smearing of 0.2 eV. Each energy had a search for lower electronic states. rev-vdW-DF2's also tested for a magnet, and the other methods have spin only where it found one. Wavenumbers are with the slab held still, so by the reduced mass the stretch of a bond to one of its atoms is too low, by up to about half where that atom is much the lighter. Reactants and products are each at their lowest found, and apart, from runs that aren't among those timed here. Atoms count as bonded within 1.22 times the sum of their covalent radii plus 0.1 Å, and hollows of different stacking aren't told apart.", "search": "The learned potential PET-MAD began 18 scans and 40 guesses with the bonds half made, and refined the lowest, which it also tried at 24 other places. Another learned potential climbed from 32 copies of the lowest tops. DFT tried 2 of the lowest paths, and a lower one may exist. Moves between sites and conformers are taken to be faster than the step. One calculator jumped between all these structures, which is the likely cause of any warning on its trajectory's energy.", "known_errors": ["Against 15 barriers of small molecules on Ru, Rh, Ir and NiAl, derived from measurements (three are those of functionals that match molecular beams, one of them RPBE), the mean absolute error was 0.41 eV (46% of the mean size) in rev-vdW-DF2, 0.50 (55%) in r²SCAN+rVV10, 0.35 (39%) in optB88-vdW and 0.16 (18%) in RPBE. On average rev-vdW-DF2 put the 7 from the gas 0.56 eV (77%) too low, the 5 splittings on the surface 0.29 eV (31%) too low and the 3 recombinations 0.28 eV (22%) too high. In rev-vdW-DF2, 29 differences between them of over 0.2 eV (0.87 on average) were 58% off, and 86% had the right sign. So rev-vdW-DF2 missed our pass mark (0.2 eV and 25%, with differences under 50% off and 85% right in sign). RPBE met it. Trends between faces are barely tested. No measured case had a halogen, a precursor or a large ligand, or was on Mo or a silicide.", "A random 162 steps were searched again on PET-MAD alone, about three times as hard and from another seed. In rev-vdW-DF2 its top was over 0.1 eV lower (about 14% of a typical barrier) in 24, and that much higher in 11. Only 10 of the lower ones were converged saddles that lead to the products, and those were at most 0.5 eV lower.", "As a test of the program alone, VASP made r²SCAN+rVV10 single points on the same structures for 1099 steps of smaller fragments without spin. Its barriers differed from our DFT code's by a mean 0.004 eV (0.6% of their mean size), and by at most 0.03."], "outcome": "The top is a saddle that was converged on DFT's forces, with a negative curvature along its mode. DFT relaxations from its two sides gave the structures before and after it. Those could stop at 0.05 eV/Å, so either may be a shelf and no true minimum.", "top_above_the_reactants_eV": {"rev-vdW-DF2": 0.21, "r²SCAN+rVV10": 0.18, "optB88-vdW": 0.3, "RPBE": 0.35, "range": "0.17 eV, 65% of their mean size (0.12 eV without RPBE)"}, "reaction_energy_eV": {"rev-vdW-DF2": -0.37, "r²SCAN+rVV10": -0.45, "optB88-vdW": -0.3, "RPBE": -0.21, "range": "0.24 eV, 72% of their mean size (0.15 eV without RPBE)", "signs": "agree"}, "rates": {"about": "By transition-state theory, at kT/h over the highest in free energy of the top and the two sides, with no tunnelling, diffusion or count of equivalent paths. Where two fragments meet, a constant is per site, and is to be multiplied by both coverages. The adsorbate's atoms vibrate harmonically on a rigid slab, with imaginary modes and those under 50 cm⁻¹ raised to that, which understates the entropy of what is loosely bound.", "°C": [200, 300, 400], "forward": {"rev-vdW-DF2_zero_point_change_to_the_top_eV": -0.12, "rev-vdW-DF2_prefactor_over_the_top_at_300_°C_per_s": "1.6e+12", "log10_rate_constant_per_s": {"rev-vdW-DF2": [11.2, 11.4, 11.6], "r²SCAN+rVV10": [11.6, 11.7, 11.8], "optB88-vdW": [10.3, 10.6, 10.9], "RPBE": [9.8, 10.2, 10.5], "range": [1.8, 1.5, 1.3], "range_without_RPBE": [1.3, 1.1, 0.9]}}, "backward": {"rev-vdW-DF2_zero_point_change_to_the_top_eV": 0.0, "rev-vdW-DF2_prefactor_over_the_top_at_300_°C_per_s": "6.0e+12", "log10_rate_constant_per_s": {"rev-vdW-DF2": [6.6, 7.7, 8.5], "r²SCAN+rVV10": [6.1, 7.3, 8.1], "optB88-vdW": [6.3, 7.5, 8.3], "RPBE": [6.8, 7.8, 8.6], "range": [0.7, 0.5, 0.5], "range_without_RPBE": [0.5, 0.4, 0.4]}}}, "in_rev-vdW-DF2": {"apart": {"CH3CHC*": "C to 3 Rh; C to 1 Rh", "CH2CHC*": "C to 3 Rh; C to 2 Rh; C to 1 Rh", "H*": "H to 2 Rh"}, "along_the_path": {"before": {"eV_against_the_top_on_the_structures_mesh": -0.09, "parting_C4–H7_Å": 1.16, "bonded": "C to 3 Rh; C to 2 Rh; C to 1 Rh; H to 1 Rh"}, "top": {"eV_against_the_top_on_the_structures_mesh": 0.0, "parting_C4–H7_Å": 1.43, "bonded": "C to 3 Rh; C to 1 Rh (×2); H to 1 Rh"}, "after": {"eV_against_the_top_on_the_structures_mesh": -0.51, "parting_C4–H7_Å": 2.84, "bonded": "C to 3 Rh; C to 1 Rh (×2); H to 3 Rh"}}, "at_the_top": {"bonds_to_the_slab_Å": {"C1–Rh(s)": [2.0, 2.0, 2.01], "C2–Rh(s)": [2.2], "C4–Rh(s)": [2.23], "H7–Rh(s)": [1.73]}, "own_bonds_Å": {"C1–C2": 1.45, "C2–H3": 1.11, "C2–C4": 1.47, "C4–H5": 1.1, "C4–H6": 1.09}, "bader_charge_e": -0.34, "bader_charges_e": {"C1": -0.32, "C2": -0.1, "H3": 0.05, "C4": -0.08, "H5": 0.07, "H6": 0.06, "H7": -0.02}, "work_function_eV": {"clean": 5.15, "with_it": 4.64}, "d_band_centre_of_the_bonded_atoms_when_clean_eV": -1.8, "largest_move_of_a_slab_atom_Å": 0.16, "wavenumbers_cm-1": "730i 119 243 325 377 382 453 484 552 800 902 997 1107 1114 1138 1278 1397 1571 2894 2982 3074", "structure_Å": "C1 0.00 0.00 0.08; C2 -0.42 -0.80 1.21; H3 -1.27 -0.43 1.82; C4 0.48 -1.76 1.87; H5 1.55 -1.53 1.77; H6 0.18 -2.06 2.88; H7 0.68 -3.06 1.29; Rh(s) -1.28 0.66 -1.31; Rh(s) 0.87 -1.06 -1.39; Rh(s) 1.17 1.49 -0.57; Rh(s) -0.56 -2.72 0.14"}}, "run_times": ["a search for a fragment's poses with the learned potential PET-MAD (79 atoms): 354 s on 16 vCPUs (AMD EPYC).", "a search for a step's saddles with the learned potential PET-MAD (79 atoms): 646 s on 16 vCPUs (Intel Xeon).", "rev-vdW-DF2 search for a saddle and its ends in our DFT code, with the learned potential PET-MAD choosing the steps (79 atoms): 506 s on 16 vCPUs (AMD EPYC).", "rev-vdW-DF2 relaxation of a slab in our DFT code (72 atoms): 34 s on 16 vCPUs (AMD EPYC).", "rev-vdW-DF2 single point on a slab in our DFT code, with a search for lower electronic states, 3 runs (72 to 79 atoms): 25 to 396 s each on 16 vCPUs (AMD EPYC).", "r²SCAN+rVV10 single point on a slab in our DFT code, with a search for lower electronic states, 2 runs (72 to 79 atoms): 122 to 215 s each on 16 vCPUs (AMD EPYC).", "optB88-vdW single point on a slab in our DFT code, with a search for lower electronic states, 2 runs (72 to 79 atoms): 38 to 121 s each on 16 vCPUs (AMD EPYC, Intel Xeon).", "RPBE single point on a slab in our DFT code, with a search for lower electronic states, 2 runs (72 to 79 atoms): 29 to 71 s each on 16 vCPUs (AMD EPYC, Intel Xeon).", "searches for saddles and their ends with a learned potential, and not DFT (79 atoms): 6 s on one shared H100.", "rev-vdW-DF2 force constants of an adsorbate by finite differences in our DFT code, 2 runs (79 atoms): 380 to 1,043 s each on 16 vCPUs (AMD EPYC)."]}